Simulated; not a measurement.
{"formula": "Y2Ga2Si", "space_group": "C2/m", "property": "relaxed structure and formation energy", "method": {"name": "r²SCAN", "program": "dft", "known_error": "On alloys and other crystals with few anions or none in our tests, it missed measured formation enthalpies by 0.05 eV per atom and volumes by 1.5% on average. Its competing phases and elements may have used any of our builds. Put on one zero, their energies agreed within 0.13 meV per atom in nine of ten, but about one magnetic run in fifty ended in another state."}, "notes": ["A learned potential took the relaxation's first steps, and DFT finished it. No distortion of lower symmetry was looked for, except any that an order of spins or orbitals brings, so the crystal may be unstable against one.", "The hull is built from a list of measured and predicted phases of these elements, in the same method. Most of those were relaxed by a learned potential and then loosely by DFT, which in a few left the potential's cell as it was.", "In our tests the cohesive energies of 22 transition metals missed by 0.4 eV per atom on average, and a compound carries its elements' errors in proportion.", "The states at the Fermi level are averaged over about 0.1 eV.", "A label such as Y1 counts that element's sites, in the structure's order.", "The formation energy is relative to hcp Y (ferromagnetic in r²SCAN, unlike the real metal; the moments lower that metal by about 40 meV per Y atom), α-Ga and diamond Si.", "Our list of phases has no other structure of this formula, so none was compared."], "structure": {"cell": {"a": 10.836, "b": 4.101, "c": 10.69, "beta": 116.17}, "sites": [["Y", "4i", 0.0995, 0, 0.4013], ["Y", "4i", 0.2936, 0, 0.8536], ["Ga", "4i", 0.0314, 0, 0.9074], ["Ga", "4i", 0.3702, 0, 0.386], ["Si", "4i", 0.4316, 0, 0.1899]], "relaxed_in": "r²SCAN", "before_relaxation": {"source": "a calculated one from the Alexandria database", "space_group": "C2/m", "cell": {"a": 10.879, "b": 4.097, "c": 10.812, "beta": 116.51}, "sites": [["Y", "4i", 0.0987, 0, 0.4004], ["Y", "4i", 0.2944, 0, 0.8548], ["Ga", "4i", 0.0303, 0, 0.9065], ["Ga", "4i", 0.3673, 0, 0.3857], ["Si", "4i", 0.4297, 0, 0.1901]]}}, "values": {"formation_energy_eV_per_atom": -0.748, "energy_above_hull_meV_per_atom": 76, "cohesive_energy_eV_per_atom": 4.47, "band_gap_eV": 0.0, "states_at_fermi_level_per_eV_per_atom": 0.47, "unenhanced_sommerfeld_coefficient_mJ_per_K2_per_mol_of_atoms": 1.11, "density_g_per_cm3": 5.38, "volume_Å3_per_atom": 21.32, "magnetic_order": "none", "dimensions_of_bonding": 3, "is_polar": false, "nearest_neighbours_Å": {"Ga–Ga": 2.36, "Ga–Si": 2.41, "Y–Ga": 2.96, "Y–Si": 3.0}, "neighbours": {"Y1": "6 Ga at 2.96 to 3.17 Å, 2 Si at 3.00 Å and 3 Y (1 at 3.62 and 2 at 3.64 Å)", "Y2": "4 Si (2 at 3.06, 1 at 3.21 and 1 at 3.23 Å) and 7 Ga (3 at 3.14, 2 at 3.15 and 2 at 3.17 Å)", "Ga1": "1 Ga at 2.36 Å, 2 Si at 2.41 Å and 6 Y (1 at 2.96, 3 at 3.14 and 2 at 3.17 Å)", "Ga2": "1 Si at 2.46 Å, 1 Ga at 2.79 Å and 7 Y at 2.97 to 3.17 Å", "Si": "3 Ga (2 at 2.41 and 1 at 2.46 Å) and 6 Y at 3.00 to 3.23 Å"}, "lowest_mixture_of_other_formulas": [{"formula": "YGa2", "space_group": "P6/mmm", "share_of_atoms": 0.6, "formation_energy_eV_per_atom": -0.773, "structure_is_from": "the Materials Project"}, {"formula": "YSi", "space_group": "Cmcm", "share_of_atoms": 0.4, "formation_energy_eV_per_atom": -0.9, "structure_is_from": "the Materials Project"}], "energy_above_that_mixture_meV_per_atom": 76}, "notes_on_the_results": {"notes": ["No lower state came from starting with parallel or opposed spins."]}, "run_times": {"relaxation_and_ground_state": ["The learned potential PET-MAD, first guess at the structure, which DFT may not use (10 atoms): 11 s on 4 vCPUs (AMD EPYC).", "r²SCAN single point, 3 runs (10 atoms): from 9 s (180 k-points, light settings) to 36 s (48 k-points, spin-polarised) on 4 vCPUs (Intel Xeon), summing to 70 s.", "r²SCAN single point, 9 runs: from 8 s (10 atoms, 180 k-points, spin-polarised, light settings) to 31 s (20 atoms, 100 k-points, spin-polarised, light settings) on 16 vCPUs, summing to 2.4 min.", "r²SCAN relaxation, 2 runs (10 atoms): 9 s (200 k-points, 7 steps) and 13 s (480 k-points, 4 steps) on 16 vCPUs.", "r²SCAN single point with band energies (10 atoms, 240 k-points, bands at 283 k-points): 16 s on 16 vCPUs (Intel Xeon).", "Together these used 54 vCPU-minutes."]}}